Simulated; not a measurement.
{"formula": "K2C4O2S2·2H2O", "space_group": "P2_1/c", "property": "effective masses", "method": {"name": "r²SCAN+rVV10 without spin–orbit coupling or phonons, as the bare bands' conductivity masses, averaged over each edge's carriers at 300 K", "program": "The DFT code and BoltzTraP2 26.3.1", "known_error": "In our tests against HSE06 with spin–orbit coupling, r²SCAN's mean masses were 8% off for the electrons of 12 semiconductors and 13% off for the holes of nine, which were mostly too light."}, "notes": ["A carrier's mass is the harmonic mean over directions.", "The distance to the next band is the least at one k-point, among the states within 0.1 eV of the edge.", "Values are capped at 50 mₑ. A heavier mass is only rough, and the interpolation's noise can make it far too light.", "Coordinates of k are in the reciprocal axes of the conventional cell.", "The remaining notes are on the crystal's structure and ground state.", "The gap in r²SCAN+rVV10 is typically 20 to 30% too narrow, by our tests."], "values": {"electron_mass_mₑ": 0.66, "electron_masses_by_direction_mₑ": {"along c": 0.26, "along b": 1.4, "normal to the bc plane": "over 50"}, "electron_density_of_states_mass_mₑ": 2.1, "effective_density_of_conduction_states_at_300_K_per_cm3": 7.5e+19, "conduction_bottom_at": "zone-boundary point k = (0.5, 0, 0)", "distance_to_the_next_conduction_band_eV": 0.32, "hole_mass_mₑ": 0.91, "hole_masses_by_direction_mₑ": {"at 3° from c": 0.37, "along b": 2.4, "at 3° from the normal to the bc plane": 6.6}, "hole_density_of_states_mass_mₑ": 1.6, "effective_density_of_valence_states_at_300_K_per_cm3": 4.9e+19, "valence_top_at": "zone-boundary point k = (0.5, 0, 0)", "distance_to_the_next_valence_band_eV": 0.1}, "structure": {"cell": {"a": 7.243, "b": 8.285, "c": 8.076, "beta": 112.66}, "sites": [["K", "4e", 0.1242, 0.1564, 0.2306], ["H", "4e", 0.1913, 0.5636, 0.0744], ["H", "4e", 0.2168, 0.7614, 0.6358], ["C", "4e", 0.3495, 0.0246, 0.9608], ["C", "4e", 0.4967, 0.0455, 0.8788], ["O", "4e", 0.1155, 0.6626, 0.0622], ["O", "4e", 0.1697, 0.056, 0.9157], ["S", "4e", 0.4953, 0.1161, 0.6847]], "relaxed_in": "r²SCAN+rVV10", "starting_structure": "a calculated one from the Materials Cloud three-dimensional crystals database, as copied in the data set Massive Atomic Diversity"}, "ground_state": {"method": "r²SCAN+rVV10", "program": "dft", "energy_above_hull_meV_per_atom": 180, "magnetic_order": "none"}, "notes_on_the_results": {"notes": ["Electrons, whose edge lies at the zone-boundary point k = (0.5, 0, 0): 0.26 mₑ along c, 1.43 along b and 260 normal to the bc plane, with a harmonic mean of 0.66. Their density-of-states mass, with all bands and valleys, is 2.07 mₑ. At the edge's own wavevector, the next band lies 0.48 eV higher. Among the states within 0.1 eV of the edge, that vertical distance falls to about 0.32 eV."]}, "run_times": {"this_property": ["r²SCAN+rVV10 single point with band energies, 6 runs (32 atoms, 24 k-points): from 12 s (bands at 40 k-points) to 38 s (bands at 320 k-points) on 16 vCPUs (AMD EPYC), summing to 2.5 min.", "BoltzTraP2, band interpolation and Boltzmann transport (32 atoms, 6 bands, 715 irreducible k-points): 20 s on 4 vCPUs (AMD EPYC).", "Together these used 42 vCPU-minutes."]}}